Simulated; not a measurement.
{"formula": "C6H18SSi2", "space_group": "C2/c", "property": "electric field gradients and quadrupole couplings", "method": {"name": "r²SCAN+rVV10", "program": "dft", "known_error": "In our tests on 74 crystals, 83 quadrupole couplings of various elements lay typically 10% from the measured ones, and within 25% four times in five, though small ones can be far off."}, "notes": ["The gradients are for atoms at rest. Vzz is the tensor's principal value of largest size. A coupling is the size of eQVzz/h, for the isotope's tabulated quadrupole moment Q (Stone, IAEA, INDC(NDS)-0833, 2021). A site's number counts its element's sites in the structure's order.", "Our tests had no ²H. Where water or a CH₃, NH₃ or NH₄ group turns, a measured coupling is an average, and can be far smaller.", "The remaining notes are on the crystal's structure and ground state.", "In a crystal of molecules, the gap in r²SCAN+rVV10 was typically 35 to 45% narrower than by G₀W₀ in our tests."], "structure": {"cell": {"a": 17.866, "b": 5.615, "c": 11.355, "beta": 111.07}, "sites": [["Si", "8f", 0.1005, 0.0895, 0.2614], ["C", "8f", 0.0789, 0.273, 0.116], ["C", "8f", 0.132, 0.2823, 0.4049], ["C", "8f", 0.1815, 0.1316, 0.7753], ["H", "8f", 0.0418, 0.4275, 0.1162], ["H", "8f", 0.0485, 0.1715, 0.0299], ["H", "8f", 0.0903, 0.4287, 0.3967], ["H", "8f", 0.1352, 0.339, 0.1105], ["H", "8f", 0.1373, 0.1785, 0.4888], ["H", "8f", 0.1605, 0.2701, 0.7035], ["H", "8f", 0.1909, 0.3597, 0.4189], ["H", "8f", 0.2021, 0.2179, 0.8678], ["H", "8f", 0.2327, 0.042, 0.7635], ["S", "4e", 0, 0.8655, 0.25]], "relaxed_in": "r²SCAN+rVV10", "starting_structure": "a measured one from the Crystallography Open Database"}, "values": {"sites": {"Si": {"Vzz_1e21_V_per_m2": 5.51, "asymmetry": 0.1}, "C1": {"Vzz_1e21_V_per_m2": -0.88, "asymmetry": 0.36}, "C2": {"Vzz_1e21_V_per_m2": -0.98, "asymmetry": 0.32}, "C3": {"Vzz_1e21_V_per_m2": -1.04, "asymmetry": 0.1}, "H1": {"Vzz_1e21_V_per_m2": 2.83, "asymmetry": 0.03, "isotope": "2H", "quadrupole_coupling_size_MHz": 0.195, "highest_NQR_line_MHz": 0.148}, "H2": {"Vzz_1e21_V_per_m2": 2.82, "asymmetry": 0.03, "isotope": "2H", "quadrupole_coupling_size_MHz": 0.195, "highest_NQR_line_MHz": 0.148}, "H3": {"Vzz_1e21_V_per_m2": 2.83, "asymmetry": 0.03, "isotope": "2H", "quadrupole_coupling_size_MHz": 0.196, "highest_NQR_line_MHz": 0.148}, "H4": {"Vzz_1e21_V_per_m2": 2.85, "asymmetry": 0.03, "isotope": "2H", "quadrupole_coupling_size_MHz": 0.197, "highest_NQR_line_MHz": 0.149}, "H5": {"Vzz_1e21_V_per_m2": 2.87, "asymmetry": 0.03, "isotope": "2H", "quadrupole_coupling_size_MHz": 0.199, "highest_NQR_line_MHz": 0.15}, "H6": {"Vzz_1e21_V_per_m2": 2.87, "asymmetry": 0.03, "isotope": "2H", "quadrupole_coupling_size_MHz": 0.198, "highest_NQR_line_MHz": 0.15}, "H7": {"Vzz_1e21_V_per_m2": 2.85, "asymmetry": 0.03, "isotope": "2H", "quadrupole_coupling_size_MHz": 0.197, "highest_NQR_line_MHz": 0.149}, "H8": {"Vzz_1e21_V_per_m2": 2.87, "asymmetry": 0.03, "isotope": "2H", "quadrupole_coupling_size_MHz": 0.199, "highest_NQR_line_MHz": 0.15}, "H9": {"Vzz_1e21_V_per_m2": 2.85, "asymmetry": 0.03, "isotope": "2H", "quadrupole_coupling_size_MHz": 0.197, "highest_NQR_line_MHz": 0.149}, "S": {"Vzz_1e21_V_per_m2": -12.1, "asymmetry": 0.69, "Vzz_axis": "at 90° to its shortest bond (to Si)", "isotope": "33S", "quadrupole_coupling_size_MHz": 20.3, "highest_NQR_line_MHz": 10.9}}}, "ground_state": {"method": "r²SCAN+rVV10", "program": "dft", "energy_above_hull_meV_per_atom": 22, "magnetic_order": "none"}, "notes_on_the_results": {"notes": ["By Löwdin's projections, S's p orbital along the axis of Vzz holds 1.83 electrons, and the two across it 1.45 each on average. These counts move charge from anions to cations, so they compare only between sites with like neighbours, and to about 0.03 electron. In our tests such counts followed large changes of a gradient, but not always those of about 10%.", "The remaining notes are on the crystal's structure and ground state.", "Its volume ends 6% smaller than in the measured structure from which it began. The calculation leaves out thermal and zero-point expansion."]}, "run_times": {"this_property": ["r²SCAN+rVV10 single point with electric field gradients (54 atoms, 100 k-points): 11 s on 16 vCPUs (AMD EPYC).", "r²SCAN+rVV10 single point (54 atoms, 100 k-points): 12 s on 16 vCPUs (AMD EPYC).", "Together these used 6.1 vCPU-minutes."]}}